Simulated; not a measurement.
{"formula": "Sr2Pd6AlP", "space_group": "R-3m", "property": "relaxed structure and formation energy", "method": {"name": "r²SCAN", "program": "dft", "known_error": "On alloys and other crystals with few anions or none in our tests, it missed measured formation enthalpies by 0.05 eV per atom and volumes by 1.5% on average. Its competing phases and elements may have used any of our builds. Put on one zero, their energies agreed within 0.13 meV per atom in nine of ten, but about one magnetic run in fifty ended in another state."}, "notes": ["A learned potential took the relaxation's first steps, and DFT finished it. No distortion of lower symmetry was looked for, except any that an order of spins or orbitals brings, so the crystal may be unstable against one.", "The hull is built from a list of measured and predicted phases of these elements, in the same method. Most of those were relaxed by a learned potential and then loosely by DFT, which in a few left the potential's cell as it was.", "In our tests the cohesive energies of 22 transition metals missed by 0.4 eV per atom on average, and a compound carries its elements' errors in proportion.", "Our list of phases has no other structure of this formula, so none was compared."], "caution": "Some of these results are doubtful; see the notes after them.", "structure": {"cell": {"a": 6.411, "c": 17.14}, "sites": [["Sr", "6c", 0, 0, 0.2797], ["Pd", "18h", 0.1419, 0.8581, 0.112], ["Al", "3a", 0, 0, 0], ["P", "3b", 0, 0, 0.5]], "relaxed_in": "r²SCAN", "before_relaxation": {"source": "a calculated one from the Alexandria database", "space_group": "R-3m", "cell": {"a": 6.449, "c": 17.326}, "sites": [["Sr", "6c", 0, 0, 0.2781], ["Pd", "18h", 0.1427, 0.8573, 0.1112], ["Al", "3a", 0, 0, 0], ["P", "3b", 0, 0, 0.5]]}}, "values": {"formation_energy_eV_per_atom": -0.766, "energy_above_hull_meV_per_atom": 64, "cohesive_energy_eV_per_atom": 4.28, "band_gap_eV": 0.0, "states_at_fermi_level_per_eV_per_atom": 0.07, "unenhanced_sommerfeld_coefficient_mJ_per_K2_per_mol_of_atoms": 0.18, "density_g_per_cm3": 7.12, "volume_Å3_per_atom": 20.34, "magnetic_order": "none", "dimensions_of_bonding": 3, "is_polar": false, "nearest_neighbours_Å": {"Pd–P": 2.32, "Pd–Al": 2.48, "Sr–Pd": 3.28}, "neighbours": {"Sr": "12 Pd (3 at 3.28, 6 at 3.37 and 3 at 3.55 Å), 3 Al at 3.81 Å and 3 Sr at 4.13 Å", "Pd": "1 P at 2.32 Å, 1 Al at 2.48 Å, 4 Pd (2 at 2.73 and 2 at 2.83 Å) and 4 Sr (1 at 3.28, 2 at 3.37 and 1 at 3.55 Å)", "Al": "6 Pd at 2.48 Å", "P": "6 Pd at 2.32 Å"}, "lowest_mixture_of_other_formulas": [{"formula": "Pd2Al", "space_group": "Pnma", "share_of_atoms": 0.3, "formation_energy_eV_per_atom": -0.828, "structure_is_from": "the Materials Project"}, {"formula": "SrPd2", "space_group": "Fd-3m", "share_of_atoms": 0.3, "formation_energy_eV_per_atom": -0.661, "structure_is_from": "the Materials Project"}, {"formula": "SrPd3P", "space_group": "I4_1md", "share_of_atoms": 0.25, "formation_energy_eV_per_atom": -0.86, "structure_is_from": "OQMD"}, {"formula": "SrPdP", "space_group": "P6_3/mmc", "share_of_atoms": 0.15, "formation_energy_eV_per_atom": -1.117, "structure_is_by_analogy": true}], "energy_above_that_mixture_meV_per_atom": 64}, "notes_on_the_results": {"notes": ["The states at the Fermi level are averaged over about 0.1 eV. Its bands overlap so little that this average may be what gives it most of them, so they and the Sommerfeld coefficient are only rough.", "The formation energy is relative to fcc Sr (ferromagnetic in r²SCAN, unlike the real metal; the moments lower that metal by about 8 meV per Sr atom), fcc Pd (ferromagnetic in r²SCAN, unlike the real metal; the moments lower that metal by about 10 meV per Pd atom), fcc Al and black P (measured enthalpies usually start from red P or else from white P, which lies higher).", "No lower state came from starting with parallel spins.", "Any gap is under 0.05 eV, as the valence and conduction bands touch or nearly do.", "Its bands, in r²SCAN, touch or overlap only slightly, and that functional can close a real gap."]}, "run_times": {"relaxation_and_ground_state": ["The learned potential PET-MAD, first guess at the structure, which DFT may not use (10 atoms): 12 s on 4 vCPUs (AMD EPYC).", "r²SCAN single point, 5 runs (10 atoms): from 11 s to 20 s (both of those: 196 k-points, spin-polarised, light settings) on 4 vCPUs (AMD EPYC), summing to 68 s.", "r²SCAN relaxation (10 atoms, 6×6×6 k-mesh, 5 steps): 9 s on 16 vCPUs (AMD EPYC).", "r²SCAN single point with band energies, 2 runs (10 atoms, 6×6×6 k-mesh): 14 s (bands at 117 k-points) and 14 s (bands at 418 k-points) on 16 vCPUs (AMD EPYC).", "r²SCAN single point with band energies (10 atoms, 6×6×6 k-mesh, bands at 33 k-points): 20 s on 4 vCPUs (AMD EPYC).", "Together these used 17 vCPU-minutes."]}}